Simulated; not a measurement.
{"formula": "ZrTi3N4", "space_group": "Pm-3m", "property": "Raman spectrum", "method": {"name": "harmonic modes at Γ, from force constants by perturbation theory in r²SCAN", "program": "The DFT code, with our own scripts for the modes and their symmetries", "known_error": "In our tests on 8 metals, half of 23 measured Raman lines were met within 2.1%, but three were 13 to 15% off."}, "notes": ["The k-points can move a metal's low modes far: in our tests a denser mesh raised one by half in one metal, and made a large imaginary one real in another."], "values": {"lines_allowed_by_symmetry": 0, "strongest_line_cm-1": null, "strongest_line_percent_of_area": null, "strongest_line_efficiency_1e-9_per_cm_per_sr": 0, "total_efficiency_1e-9_per_cm_per_sr": 0, "lines": [], "optical_modes_by_where_symmetry_allows_them": {"infrared": "5T1u", "neither Raman nor infrared": "2T2u"}}, "structure": {"cell": {"a": 4.343}, "sites": [["Zr", "1a", 0, 0, 0], ["Ti", "3c", 0, 0.5, 0.5], ["N", "1b", 0.5, 0.5, 0.5], ["N", "3d", 0.5, 0, 0]], "relaxed_in": "r²SCAN", "starting_structure": "an ordered model of a disordered alloy, made by putting other elements into a structure from the Materials Project or the Crystallography Open Database and relaxing it with the learned potential PET-OMat"}, "ground_state": {"method": "r²SCAN", "program": "dft", "energy_above_hull_meV_per_atom": 74, "magnetic_order": "none"}, "notes_on_the_results": {"notes": ["There is no first-order Raman line. Weaker scattering by pairs of phonons isn't calculated.", "A separate calculation of its harmonic spectrum, by frozen waves, found no imaginary mode at its own wavevectors."]}, "run_times": {"this_property": ["r²SCAN DFPT Γ-point phonons with their ground state (8 atoms, 1,024 k-points): 2.5 min on 16 vCPUs (AMD EPYC)."]}}